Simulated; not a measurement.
{"formula": "Hf4PTe5", "space_group": "C2/m", "property": "orbital make-up of the electronic states", "method": {"name": "r²SCAN+rVV10, with Löwdin's projections of the states", "program": "our DFT code", "known_error": "In our tests on 61 crystals, our DFT code and VASP agreed within 0.05 eV on a centre and 1 point on a share nine times in ten, but another choice of orbitals often changes a share by 10 to 60% of itself, and typically moves a centre by 0.1 eV, or by 0.3 for an early metal's d and 0.7 for a metal's p."}, "notes": ["Our DFT code projects the states on free atoms' orbitals, made orthogonal by Löwdin's method, and our own script averages over energy, so counts and shares are approximate.", "A shell's centre is the mean energy of the middle 80% of its filled states, over all its element's atoms, and its marks are the means around their 10% and 90% points. Its count includes its share of the bonds, so a formally empty shell has one too.", "Energies are from the Fermi level, and states are counted down to −17 eV. A shell may have gaps between its marks, so its centre is a mean and needn't be a level. Weight in a distant band can pull a mark far out, and the centre too.", "Densities of states are of both spins, and are converged to about 5%, except beside narrow peaks and in dips. Those at the Fermi level are averaged over about 0.1 eV, so beside a steep edge they take in its tail.", "The rest of the states lies in shells that aren't named, such as most elements' outer s, or in no orbital, as between the atoms. Most metals' empty p shells aren't projected on, so their neighbours' counts and shares take in part of that weight.", "These states are calculated without spin–orbit coupling, which would split Hf 5d and Te 5p."], "structure": {"cell": {"a": 17.335, "b": 3.843, "c": 7.963, "beta": 102.46}, "sites": [["Hf", "4i", 0.149, 0, 0.0723], ["Hf", "4i", 0.4992, 0, 0.2169], ["P", "2a", 0, 0, 0], ["Te", "2c", 0, 0, 0.5], ["Te", "4i", 0.3287, 0, 0.1827], ["Te", "4i", 0.334, 0, 0.6589]], "relaxed_in": "r²SCAN+rVV10", "starting_structure": "a calculated one from the Alexandria database"}, "values": {"filled_shells": {"Hf 5d": {"electrons_per_atom": 3.1, "centre_eV": -3.1, "lower_mark_eV": null, "upper_mark_eV": -0.5}, "P 3p": {"electrons_per_atom": 3.7, "centre_eV": -4.64, "lower_mark_eV": -6.0, "upper_mark_eV": -3.0}, "Te 5s": {"electrons_per_atom": 1.7, "centre_eV": -11.39, "lower_mark_eV": -12.3, "upper_mark_eV": -8.3}, "Te 5p": {"electrons_per_atom": 4.4, "centre_eV": -2.99, "lower_mark_eV": -5.0, "upper_mark_eV": -1.0}}, "states_at_the_fermi_level_per_eV_per_atom": 0.27, "mean_states_per_eV_per_atom_in_ranges_from_the_fermi_level": {"−1.5 to 0 eV": 0.45, "−0.3 to 0 eV": 0.37, "0 to 0.3 eV": 0.24, "0 to 1.5 eV": 0.32}, "shares_at_the_fermi_level_percent": {"Hf 5d": 67, "Te 5p": 26, "P 3p": 1, "Te 5s": 1, "the rest": 5}, "states_at_the_fermi_level_per_eV_per_atom_of_its_element": {"Hf 5d": 0.45, "P 3p": 0.022, "Te 5s": 0.004, "Te 5p": 0.14}}, "ground_state": {"method": "r²SCAN+rVV10", "program": "our DFT code", "energy_above_hull_meV_per_atom": 28, "magnetic_order": "none"}, "notes_on_the_results": {"notes": ["Part of Hf 5d lies far down, among the s bands, which pull its lower mark down to −8.8 eV, so that isn't given as a value.", "Within 1.5 eV of the Fermi level the density of states, per eV and atom and averaged over about 0.1 eV, is highest (0.66) at the upper end of that range. Within 1.5 eV of the Fermi level it is lowest (0.22) at +0.10 eV."]}, "run_times": {"this_property": ["Our DFT code, r²SCAN+rVV10 single point with density of states (10 atoms, 500 k-points, 2,916-point k-mesh for the density of states): 2.8 min on 16 vCPUs (AMD EPYC)."]}}